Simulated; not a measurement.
{"formula": "MoO2", "space_group": "Pnma", "property": "electric field gradients and quadrupole couplings", "method": {"name": "r²SCAN+U (U = 2.7 eV on Mo)", "program": "dft", "known_error": "In our tests on 74 crystals, none a known magnet or with a U, 83 quadrupole couplings lay typically 10% from the measured ones, but small ones can be far off, and in four salts with nearly degenerate d orbitals Fe's Mössbauer splittings were mostly 1.6 to 3 times too large."}, "notes": ["The gradients are for atoms at rest. Vzz is the tensor's principal value of largest size. A coupling is the size of eQVzz/h, for the isotope's tabulated quadrupole moment Q (Stone, IAEA, INDC(NDS)-0833, 2021). A site's number counts its element's sites in the structure's order.", "The gradients are those of the magnetic state, whose order, uneven filling of the orbitals or slight distortion can give a site a gradient or an asymmetry that the structure's symmetry forbids. Where it makes a site's atoms differ, the largest is given. An NQR line leaves out the hyperfine field of that order, which would split it.", "The remaining notes are on the crystal's structure and ground state.", "r²SCAN+U can choose the wrong magnetic order, or give one to a crystal that really has none."], "caution": "Some of these results are doubtful; see the notes after them.", "structure": {"cell": {"a": 10.404, "b": 8.872, "c": 4.645}, "sites": [["Mo", "4c", 0.092, 0.25, 0.0124], ["Mo", "8d", 0.1373, 0.5741, 0.4937], ["O", "4c", 0.2688, 0.25, 0.1882], ["O", "4c", 0.4416, 0.25, 0.7582], ["O", "8d", 0.0298, 0.0893, 0.2817], ["O", "8d", 0.1944, 0.0769, 0.7874]], "relaxed_in": "r²SCAN+U (U = 2.7 eV on Mo)", "starting_structure": "a calculated one from the Materials Cloud three-dimensional crystals database, as copied in the data set Massive Atomic Diversity"}, "values": {"sites": {"Mo1": {"Vzz_1e21_V_per_m2": 11.5, "asymmetry": 0.06, "isotope": "95Mo", "quadrupole_coupling_size_MHz": 6.12, "highest_NQR_line_MHz": 1.83}, "Mo2": {"Vzz_1e21_V_per_m2": -8.73, "asymmetry": 0.66, "isotope": "95Mo", "quadrupole_coupling_size_MHz": 4.64, "highest_NQR_line_MHz": 1.3}, "O1": {"Vzz_1e21_V_per_m2": 0.91, "asymmetry": 0.58, "Vzz_axis": "at 32° to its shortest bond (to Mo)", "isotope": "17O", "quadrupole_coupling_size_MHz": 0.564, "highest_NQR_line_MHz": 0.16}, "O2": {"Vzz_1e21_V_per_m2": 2.22, "asymmetry": 0.29, "Vzz_axis": "towards a neighbouring Mo", "isotope": "17O", "quadrupole_coupling_size_MHz": 1.38, "highest_NQR_line_MHz": 0.406}, "O3": {"Vzz_1e21_V_per_m2": 2.78, "asymmetry": 0.83, "Vzz_axis": "towards a neighbouring Mo", "isotope": "17O", "quadrupole_coupling_size_MHz": 1.72, "highest_NQR_line_MHz": 0.468}, "O4": {"Vzz_1e21_V_per_m2": 1.19, "asymmetry": 0.84, "Vzz_axis": "towards a neighbouring Mo", "isotope": "17O", "quadrupole_coupling_size_MHz": 0.735, "highest_NQR_line_MHz": 0.199}}}, "ground_state": {"method": "r²SCAN+U", "program": "dft", "energy_above_hull_meV_per_atom": 83, "magnetic_order": "ferromagnetic"}, "notes_on_the_results": {"notes": ["By Löwdin's projections, O2's p orbital along the axis of Vzz holds 1.62 electrons, and the two across it 1.67 each on average; O3's p orbital along the axis of Vzz holds 1.61 electrons, and the two across it 1.68 each on average; O4's p orbital along the axis of Vzz holds 1.62 electrons, and the two across it 1.66 each on average. These counts move charge from anions to cations, so they compare only between sites with like neighbours, and to about 0.03 electron. In our tests an imbalance of under 0.2 electron followed the gradient poorly.", "At Mo1 and Mo2, a coarser mesh of k-points may change the gradient by up to a quarter, or by 0.04 × 10²¹ V/m² where it is small.", "Where the asymmetry is near 1, Vzz's sign and axis say little.", "The remaining notes are on the crystal's structure and ground state.", "The crystal's relaxation moved far from the starting structure.", "The crystal lies 83 meV per atom above another structure of this formula, one from the Materials Project in space group P4_2/mnm.", "The electrons with a U may settle in several states, and this is the lowest that a search found in this cell.", "A U works against bonds between atoms of Mo or W, and favours moments in their place. In this crystal, atoms of Mo or W have moments, and their polyhedra share edges or faces. Not all such neighbours really bond. But if these do, their moments, their couplings and the gap may be false, and a form with shorter bonds may be more stable. An oxide may also seem much more stable than it is: of 36 with such moments, the U lowered the energy above the hull in 28, and by over 100 meV per atom in 11.", "The crystal comes out as a metal with its U, which suits insulators: a U favours moments, and an order of charges or orbitals that would open a gap can be missed."]}, "run_times": {"this_property": ["r²SCAN+U single point with electric field gradients, 2 runs (36 atoms, spin-polarised): 88 s (126 k-points) and 2.5 min (240 k-points) on 16 vCPUs (Intel Xeon).", "r²SCAN+U single point (36 atoms, 216 k-points, spin-polarised): 2.8 min on 16 vCPUs (Intel Xeon).", "Together these used 1.8 vCPU-hours."]}}